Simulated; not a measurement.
{"formula": "La2Cu3Ge5", "space_group": "Ibam", "property": "plasma frequency and Fermi velocity", "method": {"name": "r²SCAN", "program": "The DFT code and BoltzTraP2 26.3.1", "known_error": "In our tests on 28 metals, its plasma frequencies missed the measured ones by 13% in the median and were mostly too high, most of all in the magnets Fe and FeSn, at 1.7 and 2.6 times the measured."}, "notes": ["BoltzTraP2 interpolated the bands from 1718 irreducible k-points. The sums over the Fermi surface are at 300 K, without spin–orbit coupling. The plasma frequency is Drude's, unscreened. All electrons are taken to have one mean free path λ, which isn't calculated. Correlations that make electrons heavier are left out."], "structure": {"cell": {"a": 9.868, "b": 12.331, "c": 6.171}, "sites": [["La", "8j", 0.245, 0.3755, 0], ["Cu", "4a", 0, 0, 0.25], ["Cu", "8j", 0.1181, 0.631, 0], ["Ge", "4b", 0.5, 0, 0.25], ["Ge", "8g", 0, 0.244, 0.25], ["Ge", "8j", 0.1396, 0.1115, 0]], "relaxed_in": "r²SCAN", "starting_structure": "a calculated one from the Alexandria database"}, "values": {"plasma_frequency_eV": 4.43, "rms_fermi_velocity_1e5_m_per_s": 7.15, "resistivity_times_mean_free_path_1e-16_ohm_m2": 19.0, "lowest_plasma_frequency_eV": 3.15, "highest_plasma_frequency_eV": 5.0, "resistivity_times_mean_free_path_along_best_axis_1e-16_ohm_m2": 15.1, "resistivity_times_mean_free_path_along_worst_axis_1e-16_ohm_m2": 36.3}, "ground_state": {"method": "r²SCAN", "program": "dft", "energy_above_hull_meV_per_atom": 64, "magnetic_order": "none"}, "notes_on_the_results": {"notes": ["The plasma frequency is 5.00 eV along b, 4.89 along c and 3.15 along a, with a root mean square of 4.43. On their own k-mesh, these sums have 0.28 states per eV and atom at the Fermi level.", "The resistivity times λ is 15.1 × 10⁻¹⁶ Ω m² along c, 15.6 along b and 36.3 along a, with a harmonic mean of 19.0."]}, "run_times": {"this_property": ["r²SCAN single point with band energies, 11 runs (20 atoms, 144 k-points): from 42 s (bands at 51 k-points) to 3.3 min (bands at 573 k-points) on 16 vCPUs, summing to 16 min.", "BoltzTraP2, band interpolation and Boltzmann transport, 5 runs (20 atoms, 7 bands): from 4 s (106 irreducible k-points) to 15 s (1,718 irreducible k-points) on 4 vCPUs (Intel Xeon), summing to 37 s.", "Together these used 4.4 vCPU-hours."]}}